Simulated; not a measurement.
{"formula": "Zr2AlC", "space_group": "R-3m", "property": "electron–phonon coupling and superconductivity", "method": {"name": "Harmonic phonons and their coupling to the electrons by linear response in r²SCAN, without spin–orbit coupling, and then the isotropic Eliashberg equations, with an assumed μ* of 0.13, the conventional value (arXiv:cond-mat/9604124), which we take at the phonons' root mean square energy", "program": "dft", "known_error": "In our tests on 39 superconductors it gave 0.3 to 5.5 times the measured transition temperature, and typically 1.3 times, on 20 its λ was typically 1.5 times the value inferred from experiment, and a few metals that hardly superconduct, or don't, got transitions of up to 12 K."}, "notes": ["The mesh of phonons stands for a supercell 12 Å wide. The electrons' smearing of 0.4 eV, with which the phonons were calculated, can hide a weak charge-density wave. For the sums over the Fermi surface, the phonons and their coupling were interpolated onto a much denser mesh.", "A transition temperature of zero means that none was found down to 0.1 K.", "Our own script gets the gap at 0 K, which is Δ and not 2Δ, from the isotropic transition by Mitrović's fit, the coherence length from that gap, and the penetration depth from λ and the plasma energy, as means over directions for a crystal without defects."], "caution": "Some of these results are doubtful; see the notes after them.", "values": {"electron_phonon_coupling_lambda": 0.37, "lambda_by_the_element_that_moves": {"Zr": 0.18, "Al": 0.15, "C": 0.04}, "three_lowest_branches_share_of_lambda_percent": 59, "most_strongly_coupled_share_of_the_zone_that_gives_half_of_lambda_percent": 36, "superconducting_temperature_K": 0.13, "superconducting_temperature_at_other_mu_star_K": {"0.10": 0.37, "0.16": 0}, "superconducting_temperature_anisotropic_K": 0.31, "superconducting_temperature_by_mcmillans_formula_K": 0.16, "superconducting_temperature_by_allen_and_dynes_formula_K": 0.17, "superconducting_gap_meV": 0.02, "london_penetration_depth_nm": 58, "coherence_length_nm": 4600, "sommerfeld_coefficient_with_phonon_enhancement_mJ_per_K2_per_mol_of_formula_units": 3.7, "states_of_both_spins_at_fermi_level_per_eV_per_atom": 0.29, "plasma_energy_eV": 4.0, "root_mean_square_fermi_speed_1e6_m_per_s": 0.61, "coupling_weighted_logarithmic_mean_phonon_energy_meV": 16, "coupling_weighted_root_mean_square_phonon_energy_meV": 28, "lambda_times_mean_square_phonon_energy_meV2": 300, "phonon_energy_below_which_half_of_lambda_lies_meV": 16, "highest_phonon_energy_meV": 73}, "structure": {"cell": {"a": 3.316, "c": 21.796}, "sites": [["Zr", "6c", 0, 0, 0.2249], ["Al", "3a", 0, 0, 0], ["C", "3b", 0, 0, 0.5]], "relaxed_in": "r²SCAN", "starting_structure": "a calculated one from the Alexandria database"}, "ground_state": {"method": "r²SCAN", "program": "dft", "energy_above_hull_meV_per_atom": 74, "magnetic_order": "none"}, "notes_on_the_results": {"notes": ["The anisotropic transition temperature is from equations that let the gap vary over the Fermi surface, and follow the density of states away from the Fermi level. At a quarter of that temperature, the middle 90% of the states at the Fermi level have gaps of 0.008 to 0.058 meV, a spread of 141% of their mean. With a transition under 1 K, that spread is unsure, and isn't among the values.", "With an eighth of the points on the mesh for the Fermi surface, λ comes out 2% lower, and the transition within 0.1 K. The full mesh's density of states is within 3% of the converged one. The phonons' own mesh wasn't refined. The phonons were calculated directly at none of the wavevectors that would double the primitive cell, so an instability there could be missed.", "The remaining notes are on the crystal's structure and ground state.", "Another structure of this formula, one from the Materials Project in space group P6_3/mmc, lies 26 meV per atom below the crystal."]}, "run_times": {"this_property": ["r²SCAN single point (4 atoms, 196 k-points): 5 s on 4 vCPUs (Intel Xeon).", "r²SCAN relaxation (4 atoms, 675 k-points, 3 steps): 11 s on 4 vCPUs (Intel Xeon).", "r²SCAN relaxation (4 atoms, 3,200 k-points, 3 steps): 13 s on 16 vCPUs (Intel Xeon).", "r²SCAN DFPT electron–phonon coupling with its ground state, Boltzmann resistivity and Eliashberg equations (4 atoms, 675 k-points, 25-point q-mesh, 12,800-point fine k- and q-mesh): 13 min on 16 vCPUs (AMD EPYC).", "Together these used 3.4 vCPU-hours."]}}